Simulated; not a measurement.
{"formula": "Ti2Nb8Rh", "space_group": "C2/m", "property": "orbital make-up of the electronic states", "method": {"name": "r²SCAN, with Löwdin's projections of the states", "program": "our DFT code", "known_error": "In our tests on 61 crystals, our DFT code and VASP agreed within 0.05 eV on a centre and 1 point on a share nine times in ten, but another choice of orbitals often changes a share by 10 to 60% of itself, and typically moves a centre by 0.1 eV, or by 0.3 for an early metal's d and 0.7 for a metal's p."}, "notes": ["Our DFT code projects the states on free atoms' orbitals, made orthogonal by Löwdin's method, and our own script averages over energy, so counts and shares are approximate.", "A shell's centre is the mean energy of the middle 80% of its filled states, over all its element's atoms, and its marks are the means around their 10% and 90% points. Its count includes its share of the bonds, so a formally empty shell has one too.", "Energies are from the Fermi level, and states are counted down to −12 eV, or −17 for Ti 3d and Nb 4d. A shell may have gaps between its marks, so its centre is a mean and needn't be a level. Weight in a distant band can pull a mark far out, and the centre too.", "Densities of states are of both spins, and are converged to about 5%, except beside narrow peaks and in dips. Those at the Fermi level are averaged over about 0.1 eV, so beside a steep edge they take in its tail.", "The rest of the states lies in shells that aren't named, such as most elements' outer s, or in no orbital, as between the atoms. Most metals' empty p shells aren't projected on, so their neighbours' counts and shares take in part of that weight."], "structure": {"cell": {"a": 15.348, "b": 4.635, "c": 5.359, "beta": 89.93}, "sites": [["Ti", "4i", 0.3638, 0, 0.1875], ["Nb", "4i", 0.0895, 0, 0.5492], ["Nb", "4i", 0.1795, 0, 0.0925], ["Nb", "4i", 0.2711, 0, 0.6446], ["Nb", "4i", 0.454, 0, 0.7226], ["Rh", "2a", 0, 0, 0]], "relaxed_in": "r²SCAN", "starting_structure": "a calculated one from the Alexandria database"}, "values": {"filled_shells": {"Ti 3d": {"electrons_per_atom": 2.8, "centre_eV": -1.24, "lower_mark_eV": -3.1, "upper_mark_eV": -0.2}, "Nb 4d": {"electrons_per_atom": 4.3, "centre_eV": -1.77, "lower_mark_eV": -3.6, "upper_mark_eV": -0.3}, "Rh 4d": {"electrons_per_atom": 8.1, "centre_eV": -3.28, "lower_mark_eV": -4.0, "upper_mark_eV": -1.5}}, "states_at_the_fermi_level_per_eV_per_atom": 1.3, "mean_states_per_eV_per_atom_in_ranges_from_the_fermi_level": {"−1.5 to 0 eV": 1.31, "−0.3 to 0 eV": 1.39, "0 to 0.3 eV": 1.07, "0 to 1.5 eV": 0.85}, "shares_at_the_fermi_level_percent": {"Nb 4d": 62, "Ti 3d": 23, "Rh 4d": 2, "the rest": 13}, "states_at_the_fermi_level_per_eV_per_atom_of_its_element": {"Ti 3d": 1.65, "Nb 4d": 1.1, "Rh 4d": 0.35}}, "ground_state": {"method": "r²SCAN", "program": "our DFT code", "energy_above_hull_meV_per_atom": 105, "magnetic_order": "none"}, "notes_on_the_results": {"notes": ["Within 1.5 eV of the Fermi level the density of states, per eV and atom and averaged over about 0.1 eV, is highest (1.44) at −0.40 eV. Within 1.5 eV of the Fermi level it is lowest (0.62) at the upper end of that range."]}, "run_times": {"this_property": ["Our DFT code, r²SCAN single point with density of states (11 atoms, 448 k-points, 2,700-point k-mesh for the density of states): 2.3 min on 16 vCPUs (Intel Xeon)."]}}